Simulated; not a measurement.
{"formula": "Sr3In2Cl8", "space_group": "C2/m", "property": "electric field gradients and quadrupole couplings", "method": {"name": "r²SCAN+rVV10", "program": "dft", "known_error": "In our tests on 74 crystals, 83 quadrupole couplings of various elements lay typically 10% from the measured ones, and within 25% four times in five, though small ones can be far off."}, "notes": ["The gradients are for atoms at rest. Vzz is the tensor's principal value of largest size. A coupling is the size of eQVzz/h, for the isotope's tabulated quadrupole moment Q (Stone, IAEA, INDC(NDS)-0833, 2021). A site's number counts its element's sites in the structure's order.", "Spin–orbit coupling is left out, which can move the gradients at and beside In. In our tests it moved some heavy elements' by next to nothing, and Bi's in Bi₂Se₃ by over half.", "The remaining notes are on the crystal's structure and ground state.", "The gap of a halide in r²SCAN+rVV10 is typically 25 to 35% too narrow, by our tests."], "caution": "Some of these results are doubtful; see the notes after them.", "structure": {"cell": {"a": 15.115, "b": 8.647, "c": 7.4, "beta": 110.14}, "sites": [["Sr", "2a", 0, 0, 0], ["Sr", "4h", 0, 0.2586, 0.5], ["In", "4i", 0.2791, 0, 0.847], ["Cl", "4i", 0.1042, 0, 0.4109], ["Cl", "4i", 0.3851, 0, 0.5607], ["Cl", "8j", 0.1122, 0.23, 0.901]], "relaxed_in": "r²SCAN+rVV10", "starting_structure": "a calculated one from the Alexandria database"}, "values": {"sites": {"Sr1": {"Vzz_1e21_V_per_m2": 2.77, "asymmetry": 0.78, "isotope": "87Sr", "quadrupole_coupling_size_MHz": 20.4, "highest_NQR_line_MHz": 3.23}, "Sr2": {"Vzz_1e21_V_per_m2": 1.92, "asymmetry": 0.5, "isotope": "87Sr", "quadrupole_coupling_size_MHz": 14.2, "highest_NQR_line_MHz": 2.31}, "In": {"Vzz_1e21_V_per_m2": -0.91, "asymmetry": 0.65, "isotope": "115In", "quadrupole_coupling_size_MHz": 17.0, "highest_NQR_line_MHz": 2.74}, "Cl1": {"Vzz_1e21_V_per_m2": -1.61, "asymmetry": 0.31, "Vzz_axis": "at 86° to its shortest bond (to Sr)", "isotope": "35Cl", "quadrupole_coupling_size_MHz": 3.17, "highest_NQR_line_MHz": 1.61}, "Cl2": {"Vzz_1e21_V_per_m2": -2.93, "asymmetry": 0.69, "Vzz_axis": "at 76° to its shortest bond (to Sr)", "isotope": "35Cl", "quadrupole_coupling_size_MHz": 5.79, "highest_NQR_line_MHz": 3.11}, "Cl3": {"Vzz_1e21_V_per_m2": 1.68, "asymmetry": 0.83, "Vzz_axis": "towards a neighbouring In", "isotope": "35Cl", "quadrupole_coupling_size_MHz": 3.31, "highest_NQR_line_MHz": 1.84}}}, "ground_state": {"method": "r²SCAN+rVV10", "program": "dft", "energy_above_hull_meV_per_atom": 112, "magnetic_order": "none"}, "notes_on_the_results": {"notes": ["By Löwdin's projections, Cl1's p orbital along the axis of Vzz holds 1.85 electrons, and the two across it 1.82 each on average; Cl2's p orbital along the axis of Vzz holds 1.88 electrons, and the two across it 1.81 each on average; Cl3's p orbital along the axis of Vzz holds 1.80 electrons, and the two across it 1.84 each on average. These counts move charge from anions to cations, so they compare only between sites with like neighbours, and to about 0.03 electron. In our tests an imbalance of under 0.2 electron followed the gradient poorly.", "Where the asymmetry is near 1, Vzz's sign and axis say little."]}, "run_times": {"this_property": ["r²SCAN+rVV10 single point with electric field gradients (13 atoms, 100 k-points): 15 s on 16 vCPUs (Intel Xeon).", "r²SCAN+rVV10 single point (13 atoms, 100 k-points): 20 s on 16 vCPUs (Intel Xeon).", "Together these used 9.3 vCPU-minutes."]}}